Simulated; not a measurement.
{"material": "amorphous B₆₃Al₃₇ oxynitride with 24% N", "nominal_atomic_percent": {"Al": 15.82, "B": 26.93, "N": 13.74, "O": 43.51}, "how_its_cells_were_made": "The learned potential PET-MAD-S 1.6 cooled 6 melts of about 102 atoms (starting temperature 3200 to 3700 K) at 89 to 100 K/ps, with its pressure corrected to DFT's, to 45% of their starting temperature, and then to 300 K in a few ps. VASP, in r²SCAN+rVV10 without spin, then relaxed each glass's atoms and volume at 0 K. Springs kept the hot anions from pairing. So fast a quench leaves more disorder than a real glass has, and the composition may really crystallise or unmix.", "caution": "Some of these results are doubtful; see the notes after them.", "cell": "Number 3 of 6. One cell's values scatter about the glass's.", "atoms_in_the_cell": {"Al": 16, "B": 28, "N": 14, "O": 45}, "structure": {"method": "A learned potential's quench, last relaxed in r²SCAN+rVV10 by our DFT code.", "cubic_cell_side_angstrom": 10.326, "positions_angstrom": {"Al": [[10.15, 7.93, 3.45], [3.76, 9.71, 9.71], [5.59, 5.3, 8.36], [9.83, 2.68, 1.87], [2.5, 3.03, 2.27], [4.15, 2.17, 9.93], [5.86, 8.69, 7.81], [2.64, 8.49, 2.03], [9.44, 3.69, 5.85], [3.92, 0.72, 2.18], [8.31, 0.38, 3.21], [8.42, 0.92, 6.28], [4.36, 8.26, 4.0], [0.81, 9.09, 9.79], [0.54, 5.17, 3.86], [4.34, 3.44, 6.98]], "B": [[9.78, 4.41, 10.11], [1.41, 7.21, 8.01], [1.64, 0.53, 5.69], [9.2, 6.31, 1.39], [3.9, 7.45, 8.03], [0.92, 0.27, 2.33], [6.82, 9.16, 5.05], [9.59, 0.38, 0.4], [8.38, 6.15, 4.71], [7.23, 2.9, 2.68], [1.88, 7.4, 5.51], [0.03, 1.66, 4.33], [1.7, 1.11, 8.7], [3.72, 5.79, 2.68], [7.93, 8.43, 1.74], [2.8, 5.29, 8.73], [4.83, 3.51, 2.86], [3.26, 9.19, 6.49], [1.81, 3.05, 5.49], [10.16, 2.81, 8.29], [1.58, 3.39, 9.92], [0.06, 10.06, 7.35], [6.53, 3.32, 9.71], [6.94, 4.94, 6.12], [6.36, 9.06, 10.28], [8.36, 9.68, 8.75], [8.14, 4.32, 8.25], [6.36, 1.89, 7.95]], "N": [[3.6, 7.08, 2.71], [3.13, 8.12, 5.47], [10.14, 1.03, 3.06], [8.07, 4.45, 6.83], [3.74, 4.46, 2.73], [1.34, 1.77, 5.01], [1.05, 10.21, 8.35], [3.91, 8.91, 7.79], [9.41, 3.91, 8.84], [7.0, 4.56, 9.14], [8.97, 9.97, 7.51], [7.0, 9.37, 9.03], [1.11, 2.42, 8.84], [2.77, 6.65, 8.28]], "O": [[7.05, 2.13, 9.1], [6.04, 8.72, 4.03], [6.84, 1.52, 6.76], [0.89, 4.11, 5.48], [0.48, 10.13, 5.97], [9.05, 1.52, 0.68], [2.87, 0.14, 6.13], [3.01, 0.97, 9.09], [7.09, 1.55, 2.79], [5.23, 6.97, 8.09], [3.95, 4.53, 8.44], [6.96, 9.19, 1.2], [9.23, 9.62, 9.9], [8.1, 7.13, 1.4], [8.82, 9.05, 2.59], [1.22, 6.82, 4.39], [0.93, 3.68, 2.89], [6.14, 3.74, 2.99], [9.15, 2.14, 4.87], [1.14, 9.13, 2.86], [2.7, 3.0, 0.43], [1.78, 4.74, 9.37], [8.82, 7.39, 4.52], [3.8, 9.53, 2.91], [5.43, 3.24, 0.17], [6.54, 8.77, 6.3], [5.08, 8.62, 10.18], [4.96, 2.18, 8.04], [9.21, 5.04, 4.53], [3.07, 3.25, 5.91], [4.49, 0.68, 0.55], [10.2, 6.43, 2.36], [2.12, 1.11, 2.25], [8.39, 3.52, 2.33], [0.48, 10.29, 0.93], [9.67, 2.29, 7.11], [5.63, 4.64, 6.61], [0.57, 7.55, 9.0], [1.11, 7.34, 6.68], [9.25, 5.51, 0.32], [2.44, 8.85, 0.3], [4.19, 2.27, 2.86], [7.82, 10.16, 4.85], [0.37, 3.63, 0.51], [7.07, 5.84, 5.11]]}}, "density": {"method": "The volume that VASP's r²SCAN+rVV10 gave after the learned potential's quench.", "known_error": "It was 4% from the measured density (root mean square) in 45 oxide glasses and dense films.", "g_per_cm3": 2.49}, "thermal_conductivity": {"method": "Calculated by the harmonic theory of Allen and Feldman, in r²SCAN+rVV10 without spin, by our plane-wave PAW DFT code. That relaxed the cell's atoms again at its volume, to 0.003 eV/Å, and found its force constants by perturbation theory, at 500 eV and Γ. They were interpolated to 4×4×4 wavevectors, with the long-ranged forces of the Born charges. A mode's diffusivity sums its couplings to the others by the heat flux, and we gave that sum's delta function a Gaussian's standard deviation of 1.9 meV, which is four spacings of the lower half of the modes. The modes have Bose–Einstein statistics, and the structure is frozen at every temperature. Anharmonicity, the long free paths of sound waves, any electrons' heat and a film's interfaces are left out.", "known_error": "It usually reads low, and it failed its check on films. For about 55 bulk oxide glasses at room temperature, it gave a median 0.8 of the measured value, and 0.65 to 1.1 for eight in ten. About a quarter of those were measured as diffusivities, which we multiplied by our own heat capacities. For 19 oxide and nitride films the median was 0.8 too, but that range was 0.5 to 1.6, and it predicted the changes between one laboratory's films no better than assuming none. In–Zn and In–Ga–Zn oxides read 0.45 to 0.75, and no oxide of Hf or Zr could be checked. Other temperatures are nearly unchecked, and the cold values can be much lower still, as Si₃N₄'s was at 100 K.", "at_300_k_w_per_m_k": 0.953, "along_x_y_and_z_at_300_k_w_per_m_k": [1.07, 0.98, 0.807], "by_temperature_w_per_m_k": {"100 K": 0.39, "150 K": 0.586, "200 K": 0.74, "250 K": 0.86, "300 K": 0.953, "400 K": 1.09, "500 K": 1.18, "600 K": 1.24}}, "dielectric_response": {"method": "Perturbation theory in r²SCAN+rVV10 by our DFT code, on a shifted 2×2×2 mesh, with the ions' part from the harmonic modes at Γ. One soft mode can dominate that part in a cell.", "known_error": "These weren't themselves checked against measurements. In 356 oxide cells both constants were a median 2% above those of a method in VASP, whose static constant erred by about 25% against measured oxides. That one was 1.6 to 1.8 times too high for five of nine films with much La or Zr, and only 0.4 to 0.6 of the four highest measured constants, those of Nb₂O₅, SrTa₂O₆, LaLuO₃ and a bismuth borate.", "electronic_dielectric_constant": 2.78, "static_dielectric_constant": 5.75, "mean_born_charges_e": {"Al": 2.82, "B": 2.14, "N": -1.96, "O": -1.73}}, "notes_on_the_results": {"caution": ["In this cell, as last relaxed in r²SCAN+rVV10 by our DFT code, boron has only two neighbours within 2 Å at 1 of 28 sites. The learned potential's fast quench often leaves such atoms, which a real glass needn't have. In r²SCAN+rVV10, cells with them typically have a harmonic mode at 1,800 to 2,100 cm⁻¹, which cells without them lack."]}, "run_times": ["r²SCAN+rVV10 relaxation, perturbation theory with a field and Allen–Feldman sums in our DFT code (103 atoms): 317 s on 16 vCPUs (AMD EPYC)."]}